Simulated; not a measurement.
{"formula": "MnPt5Bi", "space_group": "P4/mmm", "property": "magnetic ground state among collinear orders", "method": {"name": "r²SCAN", "program": "dft", "known_error": "On metals of V to Ni other than oxides and halides in our tests, it told rightly whether a magnet has a net moment or is an antiferromagnet in 82 of 96, made strong magnets' net moments 14% too large on average, and gave moments to 13 of 22 that have no magnetic order. Its competing phases and elements may have used any of our builds. Put on one zero, their energies agreed within 0.13 meV per atom in nine of ten, but about one magnetic run in fifty ended in another state."}, "notes": ["The moments are spins alone, and a site's is that within a sphere whose radius is about 0.4 of its atom's shortest bond.", "A label such as Pt1 counts that element's sites, in the structure's order.", "The values with spin–orbit coupling rest on a further run, with no atom moved and the spins started along c. All the others leave it out.", "The polarisation is averaged over about 0.1 eV.", "Moments that are too large can reverse the polarisation's sign, as they do in iron.", "In our tests r²SCAN made most magnetic metals' net moments too large, a few by over half. A weak moment can be several times too large, and even a large one may not be real."], "caution": "Some of these results are doubtful; see the notes after them.", "structure": {"cell": {"a": 3.93, "c": 7.952}, "sites": [["Mn", "1a", 0, 0, 0], ["Pt", "1c", 0.5, 0.5, 0], ["Pt", "4i", 0, 0.5, 0.2439], ["Bi", "1d", 0.5, 0.5, 0.5]], "relaxed_in": "r²SCAN", "starting_structure": "a calculated one from the Alexandria database"}, "values": {"magnetic_order": "ferromagnetic", "kind_of_order_is_decided_in_this_method": true, "net_moment_μB_per_formula_unit": 4.74, "magnetisation_T": 0.45, "site_moments_μB": {"Mn": 4.12, "Pt1": 0.22, "Pt2": 0.1}, "spin_polarisation_at_fermi_level_percent": 6, "with_spin_orbit": {"sizes_of_spin_moments_μB": {"Mn": 4.11, "Pt": {"from": 0.09, "to": 0.2}}, "net_spin_moment_μB_per_formula_unit": 4.67}, "without_it_on_the_same_k_points": {"sizes_of_spin_moments_μB": {"Mn": 4.12, "Pt": {"from": 0.1, "to": 0.21}}, "net_spin_moment_μB_per_formula_unit": 4.74}, "list_of_orders": [{"order": "parallel spins", "energy_meV_per_magnetic_atom": 0}, {"order": "spins opposed in none of the Mn–Mn pairs at 3.93 Å and half at 7.95 Å", "energy_meV_per_magnetic_atom": 16.2}, {"order": "spins opposed in none of the Mn–Mn pairs at 3.93 Å and all at 7.95 Å", "energy_meV_per_magnetic_atom": 27}, {"order": "spins opposed in half of the Mn–Mn pairs at 3.93 Å and none at 7.95 Å", "energy_meV_per_magnetic_atom": 32}, {"order": "spins opposed in all of the Mn–Mn pairs at 3.93 Å and none at 7.95 Å", "energy_meV_per_magnetic_atom": 66}]}, "ground_state": {"method": "r²SCAN", "program": "dft", "energy_above_hull_meV_per_atom": 53}, "notes_on_the_results": {"notes": ["By their coarse meshes of k-points, the list's energies can be several meV off.", "This is the lowest state found from seven collinear starts. The list's distances and energies, per Mn, are from rougher runs with fewer k-points, on the structure relaxed from parallel spins. With the full k-points, and relaxed only where that promised a gain, the best other state of short period (spins opposed in none of the pairs at 3.93 Å and all at 7.95 Å) lies 27 meV per Mn higher. An order that turns over less often, as with two layers up and two down, or unevenly, as with one spin in four, lies closer to parallel spins, at +14.1 meV per Mn with the full k-points, but isn't counted as the best other state. The list leaves out further states, from +36 up."]}}